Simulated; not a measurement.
{"formula": "RuBe2", "space_group": "P6_3/mmc", "property": "electric field gradients and quadrupole couplings", "method": {"name": "r²SCAN", "program": "dft", "known_error": "In our tests on 74 crystals, none a known magnet or with a U, 83 quadrupole couplings lay typically 10% from the measured ones, but small ones can be far off, and in four salts with nearly degenerate d orbitals Fe's Mössbauer splittings were mostly 1.6 to 3 times too large."}, "notes": ["The gradients are for atoms at rest. Vzz is the tensor's principal value of largest size. A coupling is the size of eQVzz/h, for the isotope's tabulated quadrupole moment Q (Stone, IAEA, INDC(NDS)-0833, 2021). A site's number counts its element's sites in the structure's order.", "The gradients are those of the magnetic state, whose order, uneven filling of the orbitals or slight distortion can give a site a gradient or an asymmetry that the structure's symmetry forbids. Where it makes a site's atoms differ, the largest is given. An NQR line leaves out the hyperfine field of that order, which would split it.", "The remaining notes are on the crystal's structure and ground state.", "A real form can lie above another if it is made at high pressure or temperature. DFT can also misrank two forms, as r²SCAN puts rutile above anatase, and hcp Co above bcc."], "caution": "Some of these results are doubtful; see the notes after them.", "structure": {"cell": {"a": 4.322, "c": 7.016}, "sites": [["Ru", "4f", "1/3", "2/3", 0.0617], ["Be", "2a", 0, 0, 0], ["Be", "6h", 0.8308, 0.6616, 0.25]], "relaxed_in": "r²SCAN", "starting_structure": "a calculated one from the Materials Project"}, "values": {"sites": {"Ru": {"Vzz_1e21_V_per_m2": -0.32, "asymmetry": 0.0, "isotope": "101Ru", "quadrupole_coupling_size_MHz": 3.56, "highest_NQR_line_MHz": 1.07}, "Be1": {"Vzz_1e21_V_per_m2": 0.01}, "Be2": {"Vzz_1e21_V_per_m2": -0.05, "asymmetry": 0.97, "Vzz_axis": "at right angles to c", "isotope": "9Be", "quadrupole_coupling_size_MHz": 0.062, "highest_NQR_line_MHz": 0.036}}}, "ground_state": {"method": "r²SCAN", "program": "dft", "energy_above_hull_meV_per_atom": 91, "magnetic_order": "ferromagnetic", "kind_of_order_is_decided_in_this_method": false}, "notes_on_the_results": {"notes": ["At Ru, a coarser mesh of k-points may change the gradient by up to a quarter, or by 0.04 × 10²¹ V/m² where it is small.", "At Be1 the asymmetry comes out as 0.00, with Vzz along c, and 9Be's coupling and highest NQR line as 0.01 and 0.005 MHz. Only Vzz is given as a value, and it shows only that the gradient is near zero, since in a metal so small a one may be mostly the k-mesh's noise.", "Where the asymmetry is near 1, Vzz's sign and axis say little.", "The remaining notes are on the crystal's structure and ground state.", "The crystal lies 91 meV per atom above another structure of this formula, one from our own calculations in space group P-62m.", "The magnetic order is undecided, since the lowest states are too close to rank with confidence. DFT often gives a metal weak moments that the real one lacks, so this one's may not be real.", "The ground state leaves out spin–orbit coupling, which is strong on Ru, and can change or remove the moments, and with them the order and any gap."]}, "run_times": {"this_property": ["r²SCAN single point with electric field gradients, 2 runs (12 atoms, spin-polarised): 14 s (1,008 k-points) and 22 s (2,025 k-points) on 16 vCPUs (AMD EPYC)."]}}